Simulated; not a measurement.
{"fragment": "CH3CH2NHCH3", "formula": "C3H9N", "face": "Rh(111)", "about": "Part of a network of reactions for the thermal atomic layer deposition of Rh on itself. The slab was cut from the crystal at rev-vdW-DF2's lattice (a = 3.811 Å), and is 6.6 Å thick, with its lowest 50% of atoms held. In rev-vdW-DF2's tests of this slab with Cl, CO and an adatom, a finer k-mesh than the energies' moved an energy of adsorption by up to 0.01 eV (0.6%), a wider cell (where the site was the same) by 0.04 eV (2.1%), and more held layers by 0.06 eV (3.0%), where the percentages are of those energies' mean size. The clean slab has no moment in rev-vdW-DF2, but r²SCAN+rVV10 has a magnetic state that is 3 meV an atom lower, which isn't used.", "method": "Plane-wave PAW DFT. rev-vdW-DF2 made the structures and vibrations, from starts that learned potentials proposed, and r²SCAN+rVV10, optB88-vdW and RPBE are single points on those structures. optB88-vdW is close kin to rev-vdW-DF2, so their agreement shows little, and RPBE has no dispersion, so it binds large fragments too weakly. A star marks what is adsorbed. Each fragment is alone in its cell on a clean face, where a film that grows is crowded and rough. Energies are electronic, with no zero-point energy unless they say so. The slab is Rh64, with its lowest 32 atoms held, in a cell of 1.01 nm² by 25 Å, with a dipole correction. Its k-mesh is 2×2 shifted for structures and 3×3 shifted for energies, which are extrapolated from a Gaussian smearing of 0.2 eV. Each energy had a search for lower electronic states. rev-vdW-DF2's also tested for a magnet, and the other methods have spin only where it found one. Free molecules and solids were relaxed in rev-vdW-DF2 too, in cells and meshes of their own, and each method has one cutoff for them and the slab. Atoms count as bonded within 1.22 times the sum of their covalent radii plus 0.1 Å, and hollows of different stacking aren't told apart. Wavenumbers are with the slab held still, so by the reduced mass the stretch of a bond to one of its atoms is too low, by up to about half where that atom is much the lighter.", "search": "The learned potential PET-MAD relaxed 112 starts, which were made by docking it at random sites. It then tried 64 changes to the lowest. Another learned potential relaxed 144 more starts. DFT relaxed 3 of the proposed structures.", "known_errors": ["Against 9 binding energies of H, O and small molecules on Ru, Rh and Ir, derived from measurements, the mean absolute error was 0.33 eV (29% of the mean size) in rev-vdW-DF2, 0.49 (43%) in r²SCAN+rVV10, 0.33 (29%) in optB88-vdW and 0.29 (25%) in RPBE. In rev-vdW-DF2, all of them were too strong. RPBE's error is mostly that of NH₃ and two alkanes, which it binds too weakly or not at all. In rev-vdW-DF2, 7 differences between them of over 0.2 eV (0.61 on average) were 25% off, and 100% had the right sign. So rev-vdW-DF2 missed our pass mark (0.2 eV and 25%, with differences under 50% off and 85% right in sign). Trends between faces are barely tested. No measured case had a halogen, a precursor or a large ligand, or was on Mo or a compound.", "A random 75 early fragments were searched again, about three times as hard and from another seed. In rev-vdW-DF2 that found a state over 0.1 eV lower (3% of a mean formation energy) in 6 of them, by at most 0.8 eV. The larger ones among them had had about 50 to 65 starts on PET-MAD, where later ones have 112."], "adsorption_energy_eV": {"reaction": "CH3CH2NHCH3(g) → CH3CH2NHCH3*", "rev-vdW-DF2": -1.43, "r²SCAN+rVV10": -1.66, "optB88-vdW": -1.49, "RPBE": -0.26, "range": "1.40 eV, 116% of their mean size (0.23 eV without RPBE)", "signs": "agree"}, "formation_energy_eV": {"reaction": "3 CH4(g) + NH3(g) → CH3CH2NHCH3* + 3 H2(g)", "rev-vdW-DF2": 1.01, "r²SCAN+rVV10": 1.08, "optB88-vdW": 0.94, "RPBE": 2.64, "range": "1.70 eV, 120% of their mean size (0.14 eV without RPBE)", "signs": "agree"}, "desorption": {"about": "Whole, by detailed balance with an ideal gas, assuming that every collision sticks with no barrier, on 15 sites a nm². It may react sooner. The adsorbate's atoms vibrate harmonically on a rigid slab, with imaginary modes and those under 50 cm⁻¹ raised to that, which understates the entropy of what is loosely bound.", "°C": [200, 300, 400], "rev-vdW-DF2_zero_point_change_on_adsorbing_eV": 0.04, "free_energy_of_adsorption_at_10_Pa_eV": {"rev-vdW-DF2": [-0.1, 0.16, 0.42], "r²SCAN+rVV10": [-0.33, -0.07, 0.19], "optB88-vdW": [-0.17, 0.1, 0.36]}, "log10_rate_constant_per_s": {"rev-vdW-DF2": [2.9, 5.4, 7.1], "r²SCAN+rVV10": [0.5, 3.4, 5.4], "optB88-vdW": [2.3, 4.8, 6.6], "range": [2.4, 2.0, 1.7]}, "unbound_at_this_structure_or_too_weakly_bound_for_a_rate_in": ["RPBE"]}, "in_rev-vdW-DF2": {"bonded": "N to 1 Rh", "bonds_to_the_slab_Å": {"N8–Rh(s)": [2.18]}, "own_bonds_Å": {"C1–C5": 1.51, "C5–N8": 1.49, "N8–C10": 1.48}, "bader_charge_e": 0.17, "bader_charges_e": {"C1": 0.02, "C5": 0.3, "N8": -0.92, "C10": 0.29}, "work_function_eV": {"clean": 5.43, "with_it": 4.22}, "d_band_centre_of_the_bonded_atoms_when_clean_eV": -1.77, "largest_move_of_a_slab_atom_Å": 0.14, "wavenumbers_cm-1": "53 65 69 138 162 197 247 259 301 417 496 762 801 940 978 1015 1036 1109 1145 1160 1267 1318 1347 1385 1395 1408 1415 1430 1432 1442 2809 2873 2898 2912 2970 2983 3024 3029 3269", "poses_and_their_eV_above_it_on_the_structures_mesh": [["N to 1 Rh", 0.0], ["N to 1 Rh", 0.03], ["N to 1 Rh", 0.05]], "structure_Å": "C1 0.00 0.00 3.26; H2 0.10 0.55 2.30; H3 0.78 0.37 3.94; H4 -0.98 0.26 3.68; C5 0.07 -1.50 3.05; H6 -0.80 -1.85 2.47; H7 0.06 -2.02 4.02; N8 1.29 -1.95 2.31; H9 1.26 -2.98 2.30; C10 2.54 -1.55 3.00; H11 2.48 -1.78 4.08; H12 2.71 -0.47 2.86; H13 3.38 -2.10 2.55; Rh(s) 1.31 -1.74 0.14"}, "run_times": ["a search for a fragment's poses with the learned potential PET-MAD (77 atoms): 379 s on 16 vCPUs (AMD EPYC).", "relaxations with a learned potential, and not DFT (77 atoms): 18 s on one shared H100.", "rev-vdW-DF2 relaxation of a slab, 4 runs (64 to 77 atoms): 27 to 195 s each on 16 vCPUs (AMD EPYC).", "rev-vdW-DF2 single point on a slab, with a search for lower electronic states, 3 runs (64 to 77 atoms): 18 to 279 s each on 16 vCPUs (AMD EPYC).", "r²SCAN+rVV10 single point on a slab, with a search for lower electronic states, 2 runs (64 to 77 atoms): 101 to 138 s each on 16 vCPUs (AMD EPYC).", "optB88-vdW single point on a slab, with a search for lower electronic states, 2 runs (64 to 77 atoms): 40 to 71 s each on 16 vCPUs (AMD EPYC).", "RPBE single point on a slab, with a search for lower electronic states, 2 runs (64 to 77 atoms): 29 to 169 s each on 16 vCPUs (AMD EPYC, Intel Xeon).", "rev-vdW-DF2 force constants of an adsorbate by finite differences in the DFT code, 3 runs (77 atoms): 375 to 949 s each on 16 vCPUs (AMD EPYC, Intel Xeon)."]}